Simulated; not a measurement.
{"formula": "SrZn2Sn2", "space_group": "P4/nmm", "property": "electric field gradients and quadrupole couplings", "method": {"name": "r²SCAN", "program": "dft", "known_error": "In our tests on 74 crystals, 83 quadrupole couplings of various elements lay typically 10% from the measured ones, and within 25% four times in five, though small ones can be far off."}, "notes": ["The gradients are for atoms at rest. Vzz is the tensor's principal value of largest size. A coupling is the size of eQVzz/h, for the isotope's tabulated quadrupole moment Q (Stone, IAEA, INDC(NDS)-0833, 2021). A site's number counts its element's sites in the structure's order.", "Spin–orbit coupling is left out, which can move the gradients at and beside Sn. In our tests it moved some heavy elements' by next to nothing, and Bi's in Bi₂Se₃ by over half."], "caution": "Some of these results are doubtful; see the notes after them.", "structure": {"origin_choice": 2, "cell": {"a": 4.645, "c": 11.29}, "sites": [["Sr", "2c", 0.25, 0.25, 0.2433], ["Zn", "2a", 0.75, 0.25, 0], ["Zn", "2c", 0.25, 0.25, 0.637], ["Sn", "2b", 0.75, 0.25, 0.5], ["Sn", "2c", 0.25, 0.25, 0.8687]], "relaxed_in": "r²SCAN", "starting_structure": "a calculated one from the Alexandria database"}, "values": {"sites": {"Sr": {"Vzz_1e21_V_per_m2": 1.97, "asymmetry": 0.0, "isotope": "87Sr", "quadrupole_coupling_size_MHz": 14.5, "highest_NQR_line_MHz": 2.42}, "Zn1": {"Vzz_1e21_V_per_m2": -2.63, "asymmetry": 0.0, "Vzz_axis": "along c", "isotope": "67Zn", "quadrupole_coupling_size_MHz": 7.75, "highest_NQR_line_MHz": 2.33}, "Zn2": {"Vzz_1e21_V_per_m2": -2.81, "asymmetry": 0.0, "Vzz_axis": "along c (towards a neighbouring Sn)", "isotope": "67Zn", "quadrupole_coupling_size_MHz": 8.29, "highest_NQR_line_MHz": 2.49}, "Sn1": {"Vzz_1e21_V_per_m2": -17.3, "asymmetry": 0.0}, "Sn2": {"Vzz_1e21_V_per_m2": -0.8, "asymmetry": 0.0}}}, "ground_state": {"method": "r²SCAN", "program": "dft", "energy_above_hull_meV_per_atom": 0, "magnetic_order": "none"}, "notes_on_the_results": {"notes": ["At Sr, Sn1 and Sn2, a coarser mesh of k-points may change the gradient by up to a quarter, or by 0.04 × 10²¹ V/m² where it is small."]}, "run_times": {"this_property": ["r²SCAN single point with electric field gradients, 2 runs (10 atoms): 11 s (768 k-points) and 15 s (1,620 k-points) on 16 vCPUs (AMD EPYC)."]}}